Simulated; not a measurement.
{"formula": "SnSe2", "space_group": "P-3m1", "property": "relaxed structure and ground state", "method": {"name": "BLYP", "program": "dft", "in_general": "The crystal is relaxed with density functional theory in a plane-wave PAW code, using BLYP, a GGA functional, with spin. DFT starts from a learned potential's guess (PET-MAD or PET-OMat) where that lies near the starting structure, and from the starting structure too where the guess goes far. A few collinear magnetic orders are tried wherever a moment survives, and the relaxation keeps the starting symmetry unless such an order lowers it. All this is at 0 K, for perfectly ordered crystals, without zero-point energy, spin–orbit coupling, a Hubbard U or long-range dispersion forces."}, "caution": "Some of these results are doubtful; see the notes after them.", "values": {"volume_Å3_per_atom": 52.6, "density_g_per_cm3": 2.91, "formation_energy_eV_per_atom": -0.254, "band_gap_eV": 0.72, "least_direct_gap_eV": 0.97, "magnetic_order": "none"}, "structure": {"cell": {"a": 3.978, "c": 11.516}, "sites": [["Sn", "1a", 0, 0, 0], ["Se", "2d", "1/3", "2/3", 0.1392]], "relaxed_in": "BLYP", "starting_structure": "a measured one from the Crystallography Open Database", "before_relaxation": {"space_group": "P-3m1", "cell": {"a": 3.811, "c": 6.136}, "sites": [["Sn", "1a", 0, 0, 0], ["Se", "2d", "1/3", "2/3", 0.249]]}}, "measured": ["The calculation began from the structure of COD 1548807 (Liu and Chang, Journal of Alloys and Compounds, 1992, doi:10.1016/0925-8388(92)90566-r)."], "notes_on_the_results": {"notes": ["Relaxed SnSe₂: space group P-3m1, 3 atoms in the primitive cell, 52.60 Å³ per atom, 2.91 g/cm³", "Neighbours: Sn has 6 Se at 2.80 Å [SnSe₆ octahedron]. Se has 3 Sn at 2.80 Å. The shortest Sn–Sn distance is 3.98 Å.", "The strongest bonds, judged by their lengths, form layers.", "DFT ends in this structure from a learned potential's guess, which lay near the starting structure.", "Formation energy: −0.254 eV per atom, from grey Sn (space group Fd-3m) and trigonal Se (space group P3_121).", "Magnetism: no moments survive from a start with parallel spins.", "Band gap (BLYP): 0.72 eV, indirect, from a point near k = (0, 0.13, 0.49) to L. The least direct gap is 0.97 eV, at L. Here k is in the reciprocal axes of the conventional cell."], "on_the_method": {"caveats": ["Its layers, chains or molecules are all but unbound in this functional, so its volume probably depends on where the relaxation stopped."]}}, "run_times": {"this_calculation": ["BLYP single point (3 atoms, 144 k-points, spin-polarised): 3 s on 4 vCPUs (AMD EPYC).", "BLYP relaxation, unconverged (3 atoms, 288 k-points, 30 steps): 28 s on 4 vCPUs (AMD EPYC).", "BLYP relaxation, 2 runs (3 atoms, 2 steps): 4 s (144 k-points) and 6 s (400 k-points, cell with vacuum) on 4 vCPUs (AMD EPYC).", "BLYP single point with band energies, 2 runs (3 atoms, 192 k-points, cell with vacuum): 4 s (bands at 55 k-points) and 6 s (bands at 117 k-points) on 4 vCPUs (AMD EPYC).", "Together these used 3.4 vCPU-minutes."]}}